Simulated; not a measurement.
{"formula": "WNi2Rh6", "space_group": "C2/m", "property": "electric field gradients and quadrupole couplings", "method": {"name": "r²SCAN", "program": "our DFT code", "known_error": "In our tests on 74 crystals, none a known magnet or with a U, 83 quadrupole couplings lay typically 10% from the measured ones, but small ones can be far off, and in four salts with nearly degenerate d orbitals Fe's Mössbauer splittings were mostly 1.6 to 3 times too large."}, "notes": ["The gradients are for atoms at rest. Vzz is the tensor's principal value of largest size. A coupling is the size of eQVzz/h, for the isotope's tabulated quadrupole moment Q (Stone, IAEA, INDC(NDS)-0833, 2021). A site's number counts its element's sites in the structure's order.", "Spin–orbit coupling is left out, which can move the gradients at and beside W. In our tests it moved some heavy elements' by next to nothing, and Bi's in Bi₂Se₃ by over half.", "The gradient at Ni is less sure than the known error says. In our repeats of gradients over 0.3 × 10²¹ V/m² that passed our other checks, our DFT code's and VASP's sizes differed by over a quarter at 17 of 48 sites of Ni and 12 of 44 of Ir, against 4% of all others.", "We haven't compared a gradient at W with measurement, so the known error doesn't cover it.", "The gradients are those of the magnetic state, whose order, uneven filling of the orbitals or slight distortion can give a site a gradient or an asymmetry that the structure's symmetry forbids. Where it makes a site's atoms differ, the largest is given. An NQR line leaves out the hyperfine field of that order, which would split it."], "caution": "Some of these results are doubtful; see the notes after them.", "values": {"sites": {"W": {"Vzz_1e21_V_per_m2": -3.88, "asymmetry": 0.22}, "Ni": {"Vzz_1e21_V_per_m2": 0.4, "asymmetry": 0.86, "Vzz_axis": "towards a neighbouring Rh", "isotope": "61Ni", "quadrupole_coupling_size_MHz": 1.57, "highest_NQR_line_MHz": 0.874}, "Rh1": {"Vzz_1e21_V_per_m2": 0.32, "asymmetry": 0.98}, "Rh2": {"Vzz_1e21_V_per_m2": 2.06, "asymmetry": 0.52}, "Rh3": {"Vzz_1e21_V_per_m2": -0.63, "asymmetry": 0.67}}}, "structure": {"cell": {"a": 8.348, "b": 3.774, "c": 7.936, "beta": 107.37}, "sites": [["W", "2a", 0, 0, 0], ["Ni", "4i", 0.3337, 0, 0.7795], ["Rh", "4i", 0.0047, 0, 0.3277], ["Rh", "4i", 0.336, 0, 0.1123], ["Rh", "4i", 0.335, 0, 0.448]], "relaxed_in": "r²SCAN", "starting_structure": "a calculated one from the Alexandria database"}, "ground_state": {"method": "r²SCAN", "program": "our DFT code", "energy_above_hull_meV_per_atom": 49, "magnetic_order": "ferromagnetic", "kind_of_order_is_decided_in_this_method": false}, "notes_on_the_results": {"notes": ["By Löwdin's projections, Ni's d orbitals hold 8.76 electrons, and dxy + dx²−y² − (dxz + dyz)/2 − dz² is +0.01, with z along the axis of Vzz. These counts move charge from anions to cations, so they compare only between sites with like neighbours, and to about 0.03 electron. A positive imbalance makes Vzz more positive, but uneven p orbitals, which aren't counted, often outweigh it.", "At W, Rh1, Rh2 and Rh3, a coarser mesh of k-points may change the gradient by up to a quarter, or by 0.04 × 10²¹ V/m² where it is small.", "Where the asymmetry is near 1, Vzz's sign and axis say little.", "The remaining notes are on the crystal's structure and ground state.", "The magnetic order is undecided, since the lowest states are too close to rank with confidence. DFT often gives a metal weak moments that the real one lacks, so this one's may not be real."]}, "run_times": {"this_property": ["Our DFT code, r²SCAN single point with electric field gradients, 2 runs (9 atoms, spin-polarised): 2.0 min (1,600 k-points) and 4.0 min (3,456 k-points) on 16 vCPUs (AMD EPYC).", "Our DFT code, r²SCAN single point (9 atoms, 864 k-points, spin-polarised): 98 s on 16 vCPUs (AMD EPYC).", "Together these used 2.1 vCPU-hours."]}}